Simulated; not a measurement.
{"formula": "LaCoNi", "space_group": "Imma", "property": "relaxed structure and formation energy", "method": {"name": "r²SCAN", "program": "dft", "known_error": "On magnetic metals in our tests, it missed measured formation enthalpies by 0.08 eV per atom and volumes by 2% on average. Its competing phases and elements may have used any of our builds. Put on one zero, their energies agreed within 0.13 meV per atom in nine of ten, but about one magnetic run in fifty ended in another state."}, "notes": ["A learned potential took the relaxation's first steps, and DFT finished it. No distortion of lower symmetry was looked for, except any that an order of spins or orbitals brings, so the crystal may be unstable against one.", "The hull is built from a list of measured and predicted phases of these elements, in the same method. Most of those were relaxed by a learned potential and then loosely by DFT, which in a few left the potential's cell as it was.", "In our tests the cohesive energies of 22 transition metals missed by 0.4 eV per atom on average, and a compound carries its elements' errors in proportion.", "The states at the Fermi level are averaged over about 0.1 eV.", "The formation energy is relative to double hcp La, ferromagnetic fcc Co (lower in r²SCAN than its usual form) and ferromagnetic fcc Ni.", "Our list of phases has no other structure of this formula, so none was compared.", "r²SCAN puts the magnetic metals Cr, Fe and Co too low in energy beside many of their compounds, so one that has been made can seem unstable, most of all where that element is among its competing phases. In our tests, the formation energies of CoSb, Co₂P, Zr₂Co, HfCo₂, FeGe, FeSi and Cr₃Si lay about 0.1 to 0.2 eV per atom above measured ones, but those of Pt's alloys with Cr or Fe (CrPt₃, FePt, FePt₃ and Fe₃Pt) lay about as far below.", "r²SCAN can give a metal moments that are too large, or that the real one lacks, and can choose the wrong order."], "values": {"formation_energy_eV_per_atom": -0.099, "energy_above_hull_meV_per_atom": 77, "cohesive_energy_eV_per_atom": 4.54, "band_gap_eV": 0.0, "states_at_fermi_level_per_eV_per_atom": 0.61, "unenhanced_sommerfeld_coefficient_mJ_per_K2_per_mol_of_atoms": 1.43, "density_g_per_cm3": 7.28, "volume_Å3_per_atom": 19.51, "magnetic_order": "antiferromagnetic", "kind_of_order_is_decided_in_this_method": true, "net_moment_μB_per_formula_unit": 0.0, "dimensions_of_bonding": 3, "is_polar": false, "nearest_neighbours_Å": {"Co–Ni": 2.29, "La–Ni": 3.1}, "neighbours": {"La": "6 Ni (4 at 3.10 and 2 at 3.17 Å), 6 Co (2 at 3.12 and 4 at 3.13 Å) and 6 La (2 at 4.00 and 4 at 4.03 Å)", "Co": "1 Ni at 2.29 Å, 2 Co at 2.30 Å and 6 La (2 at 3.12 and 4 at 3.13 Å)", "Ni": "1 Co at 2.29 Å, 2 Ni at 2.37 Å and 6 La (4 at 3.10 and 2 at 3.17 Å)"}, "lowest_mixture_of_other_formulas": [{"formula": "LaNi", "space_group": "Cmcm", "share_of_atoms": 0.667, "formation_energy_eV_per_atom": -0.264, "structure_is_from": "the Materials Project"}, {"formula": "Co", "share_of_atoms": 0.333}], "energy_above_that_mixture_meV_per_atom": 77}, "structure": {"cell": {"a": 4, "b": 8.367, "c": 6.996}, "sites": [["La", "4a", 0, 0, 0], ["Co", "4e", 0, 0.25, 0.331], ["Ni", "4e", 0, 0.25, 0.6589]], "relaxed_in": "r²SCAN", "before_relaxation": {"source": "a calculated one from the Alexandria database", "space_group": "Imma", "cell": {"a": 3.998, "b": 8.267, "c": 6.951}, "sites": [["La", "4a", 0, 0, 0], ["Co", "4e", 0, 0.25, 0.3243], ["Ni", "4e", 0, 0.25, 0.6615]]}}, "notes_on_the_results": {"notes": ["The relaxed crystal is itself among the listed phases, one from Alexandria."]}, "run_times": {"relaxation_and_ground_state": ["The learned potential PET-OMat, first guess at the structure, which DFT may not use (6 atoms): 12 s on 4 vCPUs (AMD EPYC).", "r²SCAN single point, 8 runs: from 9 s (6 atoms, 288 k-points, light settings) to 32 s (12 atoms, 144 k-points, spin-polarised, light settings) on 4 vCPUs (AMD EPYC), summing to 2.5 min.", "r²SCAN single point, 10 runs (spin-polarised): from 10 s (12 atoms, 144 k-points, light settings) to 46 s (24 atoms, 200 k-points) on 16 vCPUs (AMD EPYC), summing to 3.4 min.", "r²SCAN relaxation, 4 runs (spin-polarised): from 14 s (6 atoms, 360 k-points, 6 steps) to 55 s (24 atoms, 96 k-points, 6 steps) on 16 vCPUs (AMD EPYC), summing to 2.0 min.", "r²SCAN single point (6 atoms, 288 k-points, spin-polarised, light settings): 6.0 min on 4 vCPUs (AMD EPYC).", "r²SCAN single point with band energies (12 atoms, 400 k-points, bands at 184 k-points, spin-polarised): 30 s on 16 vCPUs (AMD EPYC).", "Together these used 2.1 vCPU-hours."]}}